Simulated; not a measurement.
{"formula": "Hg2TeS", "space_group": "R3m", "property": "band gap", "method": {"name": "HSE06, without phonons or spin–orbit coupling, but for the values that name the coupling", "program": "dft", "known_error": "In our tests HSE06 closed several narrow gaps, of up to 0.3 eV, and an optical one of 0.75 eV. A zero can also be false where the real crystal has a lower symmetry."}, "notes": ["The calculation keeps the crystal's symmetry, so it could miss a gap that needs orbitals or charges to order, or atoms to pair."], "caution": "The crystal's structure or ground state is in some doubt; see the notes after the results.", "values": {"band_gap_eV": 0.0, "band_gap_with_spin_orbit_eV": 0.0}, "structure": {"cell": {"a": 4.389, "c": 21.607}, "sites": [["Hg", "3a", 0, 0, 0], ["Hg", "3a", 0, 0, 0.4837], ["Te", "3a", 0, 0, 0.614], ["S", "3a", 0, 0, 0.1171]], "relaxed_in": "r²SCAN+rVV10", "starting_structure": "a calculated one from the Materials Project"}, "ground_state": {"method": "r²SCAN+rVV10", "program": "dft", "energy_above_hull_meV_per_atom": 65, "band_gap_eV": 0.0, "band_gap_with_spin_orbit_eV": 0.0, "magnetic_order": "none"}, "notes_on_the_results": {"notes": ["The bands touch, cross or nearly do, so any gap is under 0.05 eV.", "The band edges aren't followed once the gap has closed, so how far the bands overlap or have crossed is unknown.", "When HSE06 is made self-consistent with spin–orbit coupling, any gap is still under 0.05 eV.", "The remaining notes are on the crystal's structure and ground state.", "Another structure of this formula, one from Alexandria in space group I-42d, lies 30 meV per atom below the crystal.", "The ground state's bands, in r²SCAN+rVV10, touch or overlap only slightly, and that functional can close a real gap."]}, "run_times": {"this_property": ["HSE06 single point with band energies (4 atoms, 108 k-points, bands at 3 k-points): 24 s on 16 vCPUs (Intel Xeon).", "HSE06+SOC single point with band energies (4 atoms, 108 k-points, bands at 3 k-points): 2.3 min on 16 vCPUs (AMD EPYC).", "Together these used 43 vCPU-minutes."]}}